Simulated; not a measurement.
{"film": "amorphous In–Ga oxide (In:Ga = 3:1)", "defect": "one added H", "method": "Plane-wave PAW DFT in VASP 6.6.1, with the potentials In_d, Ga_d_GW, Zn, O and H, at 450 eV, in a periodic amorphous cell of about 72 metal atoms, made self-consistent at the one k-point (¼, ¼, ¼). Each run begins with a rough one in PBEsol, which in a charged cell gives a BRMIX warning, as it starts from neutral atoms. Every run is a single point at a structure that r²SCAN relaxed in our DFT code, in a cell that a learned potential had quenched. A defect's structure is a minimum from a search about one site. It needn't be the lowest there, nor its charge the stable one. The cell has one defect for about 100 O, and a uniform background cancels any charge. Its O are matched to the perfect film's by the least movement, which also names any vacant site, and a distance from the defect is from the nearest of that site and its H. The O K edge is the absorption of X-rays by one O's 1s electron, in the dipole approximation, as the mean of three polarisations. The cell is made self-consistent, without spin, with a whole 1s electron or half of one taken from that O and from the cell, in the meta-GGA r²SCAN or LAK. With that density held, the empty levels are found at four special k-points. A line's energy is its level, plus the cost in total energy of the whole hole in the same functional, plus one constant for each method, which puts crystalline ZnO's highest peak at 537.6 eV, the median of seven published spectra, which span 1.1 eV. Lines are Gaussians, 1 eV wide at half height, and there are no vibrations or excitations of a second electron. Everything is for 528 to 548 eV. The edge is where the cross-section first reaches 0.25 Mb, the mean energy is weighted by it, and a peak is a maximum that stands out by 3% of the highest. An initial-state shift is the depth of r²SCAN's 1s level with no hole, less the mean in the perfect cell. For that, the levels of the half of the atoms that lie furthest from the defect are aligned with the perfect cell's. The O is the hydroxyl's, or at a vacancy the one within 4 Å whose level the vacancy changes most, up or down. It's compared with the O at the same site of the perfect film. A film's spectrum would be the mean over all its O. The initial-state shifts aren't corrected for the charged defect's periodic images or background. In, Ga and Zn count as bonded to O within 2.65, 2.35 and 2.5 Å, and to H within 2.45, 2.2 and 2.25, and H to O within 1.3.", "film's_making": "The film is modelled by 8 cubic, periodic and stoichiometric cells of 180 atoms, with no surface and no hydrogen of their own. A learned potential cooled each from a melt, at 10 K/ps from 1,900 to 700 K, at no pressure. r²SCAN relaxed the cells to zero pressure, though a cube keeps a shear stress of about 1 GPa, and aged them: it put a vacancy (neutral, and +2) or a proton at each O, or a hydride beside each metal atom, relaxed, undid that and relaxed again, and kept any form that was over 0.04 eV lower with no O–O or metal–metal bond. A wider search can still find lower ones. A sputtered or ALD film isn't made so, and its structure may differ.", "known_errors": "At three sites in r²SCAN with a whole hole, a 3×3×3 mesh in place of the four k-points changed the cross-section by 1% on average, and moved the edge and peaks by at most 0.1 eV, though a faint peak can come or go. No larger cell was tried, and no second code has repeated a spectrum.", "lab_check": "Six measured peaks of crystalline β-Ga₂O₃, In₂O₃ and Mg(OH)₂ were compared with our nearest ones. On the scale that we had fixed beforehand, from the highest peaks of ZnO and MgO, r²SCAN's with a whole hole were 1.0 eV off on average, or 30% of the peaks' spacing, which misses our bar of 15%. That matched different peaks of MgO, so after seeing the spectra we set the scale here on ZnO alone. On it the miss is 0.5 eV (15%) with a whole hole in either functional, which is no fresh test. Half a hole does as well on the oxides, but gives no separate first peak in the hydroxide. The heights weren't checked, and we found no measured spectrum of a film like these or of a defect.", "series": "O K edges: added H atoms in amorphous In–Ga oxide (In:Ga = 3:1)", "cell": {"name": "cell 5, site 78", "atoms_with_no_defect": "In54 Ga18 O108", "side_Å": 13.21, "film's_density_g/cm³": 6.51}, "charge": "+1", "hydrogen_is": "a hydroxyl", "atoms_within_4_Å_of_the_defect_or_described_below,_by_their_numbers_in_this_cell,_xyz_in_Å": "H 180: 0.00 0.00 0.00; O 77: 0.90 0.16 0.38; O 111: -1.43 -0.17 -1.20; O 175: -0.03 -2.23 1.21; In 20: 0.51 1.34 2.12; O 78: 1.03 -0.31 -2.32; Ga 67: 2.23 0.72 -1.12; O 157: -2.33 0.06 1.31; Ga 64: 1.79 -1.66 1.14; O 147: -0.77 2.46 0.96; In 41: -0.60 1.37 -2.44; In 11: -0.43 -1.80 -2.24; In 53: -2.68 -1.58 0.06; O 113: 1.24 2.17 -1.90; O 161: 3.14 -0.76 0.03; In 0: -2.75 1.74 -0.10; O 139: -0.05 -0.23 3.40; O 106: -1.44 -3.11 -0.97; In 33: -1.26 -1.84 2.86; O 165: -1.51 3.05 -1.48; O 93: 3.36 1.99 -0.23; O 140: 2.59 1.81 2.41; O 178: 2.13 -3.37 0.33", "O": "atom 77", "is": "a hydroxyl's O", "neighbours_(and_how_many_O_each_metal_has)": "Ga at 2.08 Å (6 O), In at 2.14 Å (5 O), Ga at 2.16 Å (5 O); H at 0.992 Å", "from_the_defect_Å": 0.99, "in_the_perfect_film": "Ga at 1.93 Å (6 O), Ga at 1.94 Å (5 O), In at 2.04 Å (5 O)", "moved_from_there_Å": 0.17, "initial-state_shift_in_r²SCAN_eV": 1.05, "of_which_the_change_from_the_perfect_film_eV": 1.6, "absorption_in_the_perfect_film": {"cross-section_in_Mb_at_every_0.5_eV_from_528_eV": {"r²SCAN, whole hole": "0.00 0.00 0.00 0.00 0.01 0.04 0.10 0.19 0.27 0.38 0.52 0.68 0.99 1.25 0.99 0.66 0.55 0.56 0.62 0.64 0.62 0.64 0.70 0.73 0.70 0.65 0.63 0.58 0.53 0.52 0.50 0.46 0.42 0.39 0.35 0.31 0.31 0.32 0.32 0.31 0.29", "r²SCAN, half a hole": "0.00 0.00 0.00 0.01 0.04 0.08 0.14 0.20 0.27 0.36 0.45 0.57 0.87 1.22 1.12 0.79 0.66 0.70 0.74 0.73 0.72 0.76 0.82 0.85 0.86 0.85 0.79 0.71 0.67 0.64 0.61 0.59 0.55 0.48 0.40 0.39 0.40 0.39 0.37 0.34 0.32", "LAK, whole hole": "0.00 0.00 0.00 0.00 0.01 0.04 0.10 0.19 0.27 0.37 0.50 0.66 0.96 1.22 0.99 0.65 0.54 0.56 0.59 0.61 0.59 0.61 0.66 0.70 0.67 0.63 0.62 0.56 0.51 0.51 0.48 0.45 0.42 0.38 0.34 0.29 0.30 0.31 0.31 0.30 0.28"}, "peaks_in_eV_(and_Mb)": {"r²SCAN, whole hole": "534.5 (1.25), 539.5 (0.73)", "r²SCAN, half a hole": "534.6 (1.25), 540.0 (0.86)", "LAK, whole hole": "534.5 (1.22), 539.5 (0.70)"}, "edge_eV": {"r²SCAN, whole hole": 531.85, "r²SCAN, half a hole": 531.89, "LAK, whole hole": 531.88}, "mean_energy_eV": {"r²SCAN, whole hole": 538.72, "r²SCAN, half a hole": 539.02, "LAK, whole hole": 538.7}}, "absorption_with_the_defect": {"cross-section_in_Mb_at_every_0.5_eV_from_528_eV": {"r²SCAN, whole hole": "0.00 0.00 0.00 0.00 0.00 0.00 0.00 0.00 0.01 0.03 0.09 0.19 0.28 0.39 0.55 0.74 0.98 1.21 1.52 1.68 1.20 0.81 0.82 0.87 0.90 0.84 0.68 0.56 0.52 0.48 0.45 0.42 0.44 0.46 0.41 0.37 0.36 0.36 0.32 0.28 0.30", "r²SCAN, half a hole": "0.00 0.00 0.00 0.00 0.00 0.00 0.00 0.01 0.02 0.07 0.13 0.19 0.26 0.37 0.47 0.64 0.91 0.98 0.81 0.84 1.02 1.12 1.08 1.12 1.38 1.43 1.12 0.89 0.77 0.66 0.56 0.53 0.58 0.57 0.50 0.49 0.50 0.44 0.37 0.37 0.39", "LAK, whole hole": "0.00 0.00 0.00 0.00 0.00 0.00 0.00 0.00 0.01 0.02 0.08 0.18 0.26 0.35 0.51 0.70 0.96 1.28 1.63 1.71 1.22 0.76 0.73 0.80 0.82 0.80 0.67 0.55 0.50 0.48 0.46 0.43 0.43 0.45 0.42 0.37 0.36 0.36 0.32 0.28 0.28"}, "peaks_in_eV_(and_Mb)": {"r²SCAN, whole hole": "537.4 (1.70), 540.0 (0.90)", "r²SCAN, half a hole": "536.3 (1.00), 538.5 (1.12), 540.3 (1.47), 544.2 (0.59)", "LAK, whole hole": "537.3 (1.75), 540.1 (0.82)"}, "edge_eV": {"r²SCAN, whole hole": 533.8, "r²SCAN, half a hole": 533.94, "LAK, whole hole": 533.91}, "mean_energy_eV": {"r²SCAN, whole hole": 539.55, "r²SCAN, half a hole": 540.2, "LAK, whole hole": 539.56}}, "change_from_the_perfect_film_eV": {"edge": {"r²SCAN, whole hole": 1.95, "r²SCAN, half a hole": 2.05, "LAK, whole hole": 2.02}, "mean energy": {"r²SCAN, whole hole": 0.82, "r²SCAN, half a hole": 1.17, "LAK, whole hole": 0.86}}, "run_times": ["r²SCAN ground state, with core levels and field gradients, in VASP, 2 runs (180 to 181 atoms): 562 to 611 s each on 16 vCPUs (AMD EPYC, Intel Xeon).", "r²SCAN single point with a core hole, and its absorption at that density, in VASP, 2 runs (180 to 181 atoms): 2,194 to 2,299 s each on 16 vCPUs (Intel Xeon).", "r²SCAN single point with half a core hole, and its absorption at that density, in VASP, 2 runs (180 to 181 atoms): 2,677 to 3,234 s each on 16 vCPUs (AMD EPYC).", "LAK single point with a core hole, and its absorption at that density, in VASP, 2 runs (180 to 181 atoms): 2,672 to 2,743 s each on 16 vCPUs (AMD EPYC, Intel Xeon).", "LAK ground state, with core levels and field gradients, in VASP, 2 runs (180 to 181 atoms): 850 to 1,443 s each on 16 vCPUs (AMD EPYC, Intel Xeon)."]}